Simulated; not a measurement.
{"material": "amorphous Ge₁₇In₆Ga₅Te₇₂", "family": "selector and phase-change alloys", "design": {"base": "Te", "second": "Ga", "second_percent": 5, "third": "In", "third_percent": 6, "fourth": "Ge", "fourth_percent": 17}, "nominal_atomic_percent": {"Ga": 5.0, "Ge": 17.0, "In": 6.0, "Te": 72.0}, "method": "One cell of this glass, which learned potentials quenched from the melt and DFT then relaxed. One cell's values scatter about the glass's. The melts were cooled under a load, which was chosen to bring six trial glasses near their measured densities. So fast a quench leaves more disorder than a real glass has, and the composition may really crystallise or unmix. VASP then calculated the cells in r²SCAN+rVV10 at one k-point, without spin. A cell counts as relaxed if no force is over 0.15 eV/Å. A learned potential proposes how the ions follow a strain or a field, and directions in which it slides are pinned. That can leave one cell's modulus a fifth too high. The moduli are Voigt's averages, an upper bound. Neighbours are counted within 0.4 Å of the sum of their covalent radii but not across four-membered rings, and their means are over the atoms. The mean bond length averages each kind of bond's median. The formation energy is from the elements' crystals and molecules, whose runs had their own cutoff and k-meshes, with no correction. The electrons' responses are plain r²SCAN's. The spectrum is of independent electrons on a finer mesh, with the empty bands raised by HSE06's shift. Tauc's line is fitted where α is 100,000 to 400,000 per cm. The index is at 1550 nm, from that spectrum alone. The index leaves out the defects' absorption, below the Tauc gap or under 0.25 eV in r²SCAN. A nearly gapless cell's index can be a fifth from the others'.", "check_against_measurements": {"summary": "Against measurements on chalcogenide films and glasses, this method's mean error, and its root-mean-square error in a change, were: density 3% low and 4% (32 cases, and 1 with no value); Young's modulus 14% low and 20% (32 cases); index 7% high and 11% (18 cases); dielectric constant κ 4% high and 24% (8 cases, and 2 with no value); Tauc gap 22% low and 29% (27 cases). Over amorphous materials of all sorts, they were 1% high and 2% for 50 bond lengths, and 1% high and 13% for 53 coordination numbers. Between like materials the Tauc gap did no better than predicting no change. There were too few cases to judge dielectric constant κ. No formation energy or thermal conductivity was compared.", "properties": {"density": {"bar": "met", "least_change_taken_as_resolved": "10%"}, "Young's modulus": {"bar": "missed, with an error in a change of 20%, against a bar of 13% and 44% for predicting no change", "least_change_taken_as_resolved": "22%"}, "refractive index": {"bar": "missed, with an error in a change of 11%, against a bar of 3.5% and 22% for predicting no change", "least_change_taken_as_resolved": "13%"}, "mean bond length": {"bar": "missed, with an error in a change of 2.7% among films, against a bar of 2% and 22% for predicting no change", "least_change_taken_as_resolved": "4%"}, "mean coordination number": {"bar": "missed, with an error in a change of 13% (15% among films), against a bar of 10% and 69% for predicting no change", "least_change_taken_as_resolved": "17%"}}, "failed": {"Tauc gap, between like materials": "an error in a change of 29%, against a bar of 9% and 24% for predicting no change"}}, "atoms_in_the_cell": {"Ga": 5, "Ge": 17, "In": 7, "Te": 73}, "density_g_per_cm3": 5.519, "youngs_modulus_gpa": 24.043, "mean_coordination": 2.843, "mean_bond_length_angstrom": 2.738, "formation_energy_ev_per_atom": -0.049, "refractive_index": 4.384, "tauc_gap_ev": 0.572, "bulk_modulus_gpa": 17.283, "shear_modulus_gpa": 9.48, "hse06_gap_between_levels_at_gamma_ev": 0.508, "failures": ["It gave no response to a field. Its gap in r²SCAN is under 0.25 eV, which is too narrow for a finite field."], "structure_from_the_learned_potential": {"cubic_cell_side_angstrom": 15.155, "positions_angstrom": {"Ga": [[6.092, 10.114, 5.025], [2.121, 2.43, 10.482], [12.769, 3.141, 11.186], [12.715, 10.276, 3.93], [6.076, 12.683, 9.912]], "Ge": [[12.287, 2.528, 3.842], [7.535, 6.77, 13.91], [0.268, 9.392, 14.328], [14.553, 9.229, 6.921], [10.393, 5.402, 11.701], [1.857, 1.684, 1.091], [3.287, 15.076, 3.786], [6.892, 0.78, 2.591], [12.448, 9.871, 8.205], [1.707, 12.681, 1.007], [5.743, 6.526, 6.634], [6.359, 12.228, 1.795], [1.873, 1.986, 6.753], [8.494, 15.108, 11.242], [2.207, 6.118, 5.319], [11.987, 14.654, 6.232], [6.763, 8.602, 1.797]], "In": [[14.425, 0.046, 9.045], [8.49, 10.743, 12.382], [4.584, 3.236, 4.201], [13.682, 6.589, 3.84], [3.098, 6.635, 14.24], [3.767, 9.915, 8.092], [0.23, 14.886, 12.858]], "Te": [[11.917, 12.566, 2.961], [8.654, 2.248, 3.821], [9.767, 7.284, 0.004], [12.327, 8.406, 2.159], [3.473, 3.191, 8.372], [9.518, 10.009, 9.857], [1.027, 10.425, 8.593], [7.669, 14.271, 0.795], [13.872, 0.744, 4.913], [14.752, 6.552, 6.55], [5.029, 6.025, 4.164], [12.805, 0.482, 11.296], [7.011, 13.235, 12.334], [4.781, 11.857, 6.417], [10.936, 9.653, 5.878], [1.762, 14.951, 10.339], [10.328, 10.832, 14.47], [0.087, 10.274, 4.656], [6.847, 1.552, 10.072], [6.533, 8.542, 12.249], [11.222, 7.966, 11.489], [10.195, 13.246, 4.977], [0.976, 8.265, 10.784], [14.574, 10.258, 11.997], [14.501, 2.503, 7.596], [2.84, 9.405, 14.5], [3.5, 2.976, 12.629], [12.458, 7.304, 9.08], [8.26, 12.167, 8.394], [5.721, 6.268, 0.49], [7.778, 4.76, 12.145], [14.01, 7.237, 14.715], [5.326, 14.841, 8.685], [11.039, 3.533, 5.882], [0.467, 14.707, 2.071], [0.521, 6.147, 12.771], [10.766, 1.112, 2.25], [10.824, 3.941, 9.603], [0.341, 2.307, 14.023], [10.523, 1.187, 7.617], [10.98, 6.812, 5.671], [12.084, 4.373, 13.398], [7.201, 4.684, 7.699], [1.765, 3.218, 4.45], [4.51, 10.797, 10.636], [6.157, 10.489, 15.015], [12.01, 12.413, 12.956], [2.263, 14.601, 6.281], [9.393, 5.191, 1.869], [14.803, 11.02, 1.096], [4.051, 5.547, 11.734], [7.363, 8.531, 6.676], [7.363, 6.88, 10.026], [13.746, 4.13, 2.47], [1.282, 7.404, 2.975], [7.981, 11.097, 3.507], [3.844, 0.277, 15.087], [7.947, 2.619, 14.302], [15.098, 3.977, 10.083], [13.508, 13.066, 7.589], [2.161, 5.216, 1.442], [2.508, 13.211, 13.743], [6.426, 2.222, 6.086], [13.441, 13.882, 15.021], [5.282, 2.541, 1.533], [12.886, 1.535, 0.024], [10.184, 13.914, 9.581], [9.891, 1.199, 13.032], [3.686, 12.452, 2.819], [8.659, 6.662, 4.073], [5.897, 14.715, 4.674], [3.503, 7.138, 7.837], [4.486, 9.14, 3.203]]}}, "structure_relaxed_by_dft": {"cubic_cell_side_angstrom": 15.213, "positions_angstrom": {"Ga": [[5.964, 10.181, 5.038], [2.08, 2.367, 10.63], [12.75, 3.121, 11.232], [12.793, 10.319, 4.009], [6.17, 12.51, 9.949]], "Ge": [[12.327, 2.604, 3.804], [7.647, 6.774, 13.907], [0.342, 9.41, 14.405], [14.65, 9.128, 6.944], [10.354, 5.422, 11.729], [1.855, 1.67, 1.216], [3.268, 15.206, 3.677], [6.978, 0.924, 2.571], [12.569, 9.809, 8.23], [1.667, 12.732, 1.031], [5.815, 6.581, 6.607], [6.262, 12.376, 1.828], [1.897, 2.151, 6.836], [8.396, 15.162, 11.325], [2.255, 6.39, 5.153], [12.0, 14.758, 6.237], [6.756, 8.658, 1.837]], "In": [[14.461, 0.005, 9.071], [8.686, 10.68, 12.458], [4.602, 3.353, 4.215], [13.654, 6.547, 3.914], [3.238, 6.705, 14.158], [3.736, 9.91, 8.051], [0.173, 14.959, 12.914]], "Te": [[11.999, 12.584, 2.944], [8.727, 2.328, 3.907], [9.909, 7.196, 15.121], [12.389, 8.438, 2.217], [3.501, 3.172, 8.584], [9.884, 10.054, 9.989], [1.006, 10.322, 8.692], [7.656, 14.366, 0.809], [13.899, 0.813, 4.933], [15.034, 6.483, 6.526], [5.161, 6.108, 4.102], [12.834, 0.461, 11.326], [7.105, 13.094, 12.373], [4.577, 11.947, 6.373], [11.022, 9.684, 5.923], [1.727, 14.943, 10.424], [10.569, 10.717, 14.516], [0.13, 10.276, 4.732], [6.393, 1.332, 10.439], [6.637, 8.61, 12.311], [11.491, 7.912, 11.59], [10.256, 13.429, 4.864], [1.003, 8.237, 10.879], [14.599, 10.177, 12.081], [14.526, 2.528, 7.672], [2.92, 9.49, 14.514], [3.436, 3.001, 12.794], [12.631, 7.281, 9.155], [8.39, 11.997, 8.44], [5.773, 6.358, 0.417], [7.711, 4.764, 12.114], [14.206, 7.255, 14.991], [5.531, 14.644, 8.603], [11.191, 3.632, 5.896], [0.341, 14.741, 1.993], [0.581, 6.099, 12.996], [10.731, 1.309, 2.171], [10.847, 3.976, 9.627], [0.393, 2.328, 14.134], [10.433, 1.145, 7.647], [11.036, 6.788, 5.776], [12.035, 4.328, 13.435], [7.204, 4.717, 7.695], [1.768, 3.596, 4.617], [4.531, 10.65, 10.611], [6.181, 10.587, 15.137], [11.954, 12.503, 12.897], [2.208, 14.842, 6.169], [9.388, 5.204, 1.864], [14.87, 11.033, 1.12], [4.215, 5.443, 11.689], [7.32, 8.685, 6.726], [7.251, 6.908, 10.021], [13.796, 4.173, 2.401], [1.19, 7.464, 2.759], [7.853, 11.232, 3.556], [3.87, 0.308, 15.202], [7.972, 2.691, 14.348], [15.13, 3.914, 10.164], [13.439, 13.097, 7.62], [2.433, 5.335, 1.5], [2.539, 13.339, 13.864], [6.286, 2.166, 6.149], [13.471, 13.867, 14.96], [5.289, 2.646, 1.534], [12.968, 1.509, 15.148], [10.072, 14.052, 9.515], [9.867, 1.176, 13.097], [3.58, 12.554, 2.917], [8.819, 6.807, 4.006], [5.902, 14.875, 4.594], [3.493, 7.091, 7.74], [4.395, 9.133, 3.187]]}}, "run_times": ["melt and quench on a learned NEP in LAMMPS, and an anneal on PET-MAD-S 1.6, 6 runs (98 to 102 atoms): 748 to 1,162 s each on 4 vCPUs (AMD EPYC).", "r²SCAN+rVV10 relaxation in VASP, 6 runs (98 to 102 atoms): 801 to 3,807 s each on 16 vCPUs (AMD EPYC, Intel Xeon).", "r²SCAN response to a field in VASP, 2 runs (98 atoms): 4,882 to 5,656 s each on 16 vCPUs (AMD EPYC).", "r²SCAN+rVV10 force constants in VASP, 2 runs (98 atoms): 696 to 934 s each on 16 vCPUs (AMD EPYC).", "r²SCAN+rVV10 elastic constants in VASP, 6 runs (98 to 102 atoms): 880 to 1,530 s each on 16 vCPUs (AMD EPYC, Intel Xeon).", "HSE06 levels in VASP, 4 runs (98 to 102 atoms): 176 to 241 s each on 16 vCPUs (AMD EPYC).", "r²SCAN optical spectrum in VASP, 4 runs (98 to 102 atoms): 545 to 875 s each on 16 vCPUs (AMD EPYC).", "r²SCAN response to a field in VASP, with no result, 2 runs: 118 to 10,289 s each on 16 vCPUs (AMD EPYC)."]}